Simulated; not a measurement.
{"formula": "FePd8Ag2", "space_group": "C2/m", "property": "magnetocrystalline anisotropy and orbital moments", "method": {"name": "r²SCAN with spin–orbit coupling, in the projected form, by second variation, summed by tetrahedra", "program": "dft", "known_error": "On 20 ferromagnetic metals in our tests, given their measured structures and orders, it had the measured easy direction for 16 and the anisotropy constant within a factor of two for 10, but another order can reverse its sign. r²SCAN has no unique form for spins that can tilt. On 60 random magnets with small cells, in the DFT code but with smearing, older PAW data and coarser k-meshes, the spin–orbit part in its multicollinear form, which we trust less, differed from the projected form's by a median of 21%, and had the other sign for 6. In the projected form, second variation came within 10% of self-consistent runs for 56 of the 58 of those that had both."}, "notes": ["The anisotropy field is 2K/M, the magnetic hardness is √(K/μ₀M²), and the bound on the energy product is for a coercivity as large as that field.", "The anisotropy is for 0 K, and includes the dipolar energy. We haven't tested the orbital moments against measurements.", "An element's sites are numbered as they come in the structure.", "The remaining notes are on the crystal's structure and ground state.", "r²SCAN puts the magnetic metals Cr, Fe and Co too low in energy beside many of their compounds, so one that has been made can seem unstable, most of all where that element is among its competing phases.", "r²SCAN can give a metal moments that are too large, or that the real one lacks, and can choose the wrong order."], "structure": {"cell": {"a": 14.151, "b": 3.927, "c": 6.216, "beta": 105.46}, "sites": [["Fe", "2a", 0, 0, 0], ["Pd", "4i", 0.087, 0, 0.4411], ["Pd", "4i", 0.1776, 0, 0.9085], ["Pd", "4i", 0.369, 0, 0.8298], ["Pd", "4i", 0.4562, 0, 0.2707], ["Ag", "4i", 0.2738, 0, 0.3631]], "relaxed_in": "r²SCAN", "starting_structure": "a calculated one from the Alexandria database"}, "values": {"anisotropy_constant_MJ_per_m3": 0.16, "anisotropy_energy_meV_per_magnetic_atom": 0.17, "easy_axis": "b", "hard_axis": "[0.80 0 1]", "direction_is_clear_of_the_k_point_error": true, "anisotropy_field_T": 1.0, "magnetic_hardness_parameter": 1.14, "bound_on_the_energy_product_kJ_per_m3": 31, "spin_magnetisation_T": 0.4, "orbital_moments_μB": {"spins along b": {"Fe": 0.065, "Pd1": 0.032, "Pd2": 0.032, "Pd3": 0.031, "Pd4": 0.032}, "spins along [−0.15 0 1]": {"Fe": 0.062, "Pd1": 0.031, "Pd2": 0.035, "Pd3": 0.028, "Pd4": 0.038}}}, "ground_state": {"method": "r²SCAN", "program": "dft", "energy_above_hull_meV_per_atom": 17, "magnetic_order": "ferromagnetic"}, "notes_on_the_results": {"notes": ["Spin–orbit coupling is added to the collinear state by second variation. In r²SCAN the spin moments within atomic spheres are Fe 3.63, Pd1 0.24, Pd2 0.27, Pd3 0.28, Pd4 0.30 μB. The magnetic atoms are taken to be those of Fe.", "The easiest direction is b. Spins along [−0.15 0 1] cost 0.168 meV per magnetic atom more, and along [0.80 0 1], the hardest, 0.486. The barrier between the first two is K = 0.162 MJ/m³, to within about 0.068 from the k-points and how they are summed.", "In meV per magnetic atom, the energy along [−0.15 0 1] less that along b is made of +0.189 from spin–orbit coupling in second variation with smearing, −0.045 from removing the smearing and +0.024 from the dipolar fields between the atoms (without a sample's shape). Half the change in each element's spin–orbit energy is Fe +0.109, Pd +0.094, Ag −0.018. That splits what two elements cause together equally between them, and would add up to the first part if second order were exact.", "Orbital moments are means over a site's atoms, projected on orthogonalised (Löwdin) atomic orbitals, in second variation, and positive where parallel to the atom's spin.", "The dipolar part is summed over the spin density of the run without spin–orbit coupling. It leaves out each atom's field on itself, taking an atom to be all the points that lie nearest to it.", "In its projected form, r²SCAN sees the spin density only along the direction that is being tested, so a tilt of the spins away from that direction has no exchange field.", "The finest k-mesh has 1,800 points. The directions' energies are summed on it by tetrahedra, which have no smearing but converge more slowly with the k-mesh. The density, the spin and orbital moments and the elements' shares have a Gaussian smearing of 0.1 eV. The PAW data and the cutoff, of 561 eV, are the defaults of the DFT code."]}, "run_times": {"this_property": ["r²SCAN single point (11 atoms, 225 k-points, spin-polarised): 70 s on 8 vCPUs (Intel Xeon).", "NumPy and SciPy, dipolar sum over the spin density: 9 s on 8 vCPUs (Intel Xeon).", "r²SCAN single point with force-theorem magnetic anisotropy, continued from the converged state (11 atoms, 225 k-points, 1,800-point k-mesh for the non-self-consistent bands, spin-polarised): 13 min on 8 vCPUs (Intel Xeon).", "Together these used 1.9 vCPU-hours."]}}